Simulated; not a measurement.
{"formula": "Cs2Al2O(PO4)2", "space_group": "P-1", "property": "surface energy and band edges", "of": {"face": "(0 0 1)", "termination": "O, with Cs at 0.47 Å beneath it as cut"}, "method": {"name": "r²SCAN on a slab, with HSE06 for the band edges that are marked so", "program": "dft", "known_error": "In our tests on ten faces, ionisation energies were on average 0.4 eV off in HSE06 and 0.8 in r²SCAN, and up to 1.1 and 1.7 too low (MgO), and seven faces' affinities 0.3 and 0.4 eV off on average, and up to 0.9 and 1.2; the surface energy is untested."}, "notes": ["The band edges are the crystal's own, and leave out the face's states in the gap.", "The cut breaks 18.0 Cs–O (2.99 to 3.44 Å) bonds per nm², for the two new faces together.", "The slab is bare and stoichiometric. A learned potential (PET-OMat) chose its cut and starting positions, from which r²SCAN relaxed it, with its middle held. A reconstruction may have been missed.", "The remaining notes are on the crystal's structure and ground state.", "The gap in r²SCAN is typically 20 to 30% too narrow, by our tests."], "values": {"surface_energy_J_per_m2": 0.29, "ionisation_energy_eV": 6.72, "electron_affinity_eV": 0.96, "ionisation_energy_hse06_eV": 7.58, "electron_affinity_hse06_eV": 0.77, "gap_at_face_eV": 5.37, "filled_surface_states_above_valence_top_eV": 0.39, "tensile_surface_stress_averaged_over_directions_N_per_m": 0.5, "outer_atoms_move_out_from_slab_middle_A": {"O": -0.04}}, "structure": {"cell": {"a": 4.928, "b": 7.148, "c": 8.073, "alpha": 96.43, "beta": 106.9, "gamma": 108.73}, "sites": [["Cs", "2i", 0.2278, 0.7983, 0.6504], ["Al", "2i", 0.1525, 0.2362, 0.969], ["P", "2i", 0.384, 0.6488, 0.2256], ["O", "1a", 0, 0, 0], ["O", "2i", 0.0893, 0.696, 0.2002], ["O", "2i", 0.2804, 0.4143, 0.1724], ["O", "2i", 0.4001, 0.2643, 0.5876], ["O", "2i", 0.4805, 0.2605, 0.9125]], "relaxed_in": "r²SCAN", "starting_structure": "a calculated one from the Materials Project", "slab": {"atoms": 45, "thickness_A": 22.6, "surface_cell": {"a": 4.93, "b": 7.15, "gamma": 108.7}}}, "ground_state": {"method": "r²SCAN", "program": "dft", "energy_above_hull_meV_per_atom": 0, "magnetic_order": "none"}, "run_times": {"this_property": ["The learned potential PET-OMat, first guess at the structure, which DFT may not use (15 atoms): 9 s on 4 vCPUs (Intel Xeon).", "The learned potential PET-OMat, screening and relaxations of candidate slabs, 3 runs (at most 128 atoms): from 3.1 min (1 face) to 19 min (14 faces) on 16 vCPUs (AMD EPYC), summing to 31 min.", "r²SCAN relaxation in a fixed cell, 6 runs (cell with vacuum): from 20 s (30 atoms, 12 k-points, 8 steps) to 50 s (75 atoms, 6 k-points, 8 steps) on 16 vCPUs (AMD EPYC), summing to 3.6 min.", "r²SCAN single point, 8 runs (cell with vacuum): from 11 s (30 atoms, 15 k-points) to 28 s (75 atoms, 9 k-points) on 16 vCPUs (AMD EPYC), summing to 2.3 min.", "r²SCAN single point, 4 runs: from 9 s (15 atoms, 42 k-points) to 19 s (30 atoms, 6 k-points, cell with vacuum) on 4 vCPUs (AMD EPYC), summing to 51 s.", "r²SCAN single point with band energies, 3 runs (cell with vacuum): from 46 s (45 atoms, 15 k-points, bands at 29 k-points) to 65 s (75 atoms, 9 k-points, bands at 20 k-points) on 16 vCPUs (AMD EPYC), summing to 2.8 min.", "r²SCAN single point with band energies, 2 runs (15 atoms, bands at 1 k-point): 8 s (24 k-points) and 9 s (32 k-points) on 4 vCPUs (AMD EPYC).", "HSE06 single point with band energies (15 atoms, 24 k-points, bands at 2 k-points): 13 s on 16 vCPUs (AMD EPYC).", "HSE06 single point, 3 runs (cell with vacuum): from 26 s (30 atoms, 6 k-points) to 54 s (45 atoms, 4 k-points) on 16 vCPUs (AMD EPYC), summing to 2.1 min.", "Together these used 11 vCPU-hours.", "These runs were for 3 cuts of its faces together."]}}